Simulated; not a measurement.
{"formula": "Y2Pd9Sb3", "space_group": "C2/c", "property": "Bader charges", "method": {"name": "r²SCAN, with Bader's analysis of the density", "program": "our DFT code", "known_error": "In our tests on over 100 crystals, our DFT code's and VASP's mean charges of an element differed by 0.01 e in the median, and by about 0.3 e at most, in perchlorates, where our DFT code's match a calculation with all the electrons."}, "notes": ["Sites are numbered by element in the order of the structure's list, and are given only where an element's atoms differ by 0.05 e or more.", "A Bader charge is not an oxidation state: in a salt it's usually smaller, and in an alloy it also counts how the atoms share the space.", "Our own script averages the atoms' charges, and gives any maximum of the density on a bond between two like atoms of a non-metal or metalloid to those atoms.", "Electrons between the atoms, as in an electride, count as an atom's unless the density has a maximum there.", "The values leave out spin–orbit coupling."], "structure": {"cell": {"a": 13.784, "b": 7.994, "c": 10.311, "beta": 116.19}, "sites": [["Y", "8f", 0.1712, 0.0871, 0.2496], ["Pd", "4e", 0, 0.377, 0.25], ["Pd", "8f", 0.0559, 0.0774, 0.9155], ["Pd", "8f", 0.1009, 0.3238, 0.7465], ["Pd", "8f", 0.1059, 0.4124, 0.0605], ["Pd", "8f", 0.2265, 0.4126, 0.4244], ["Sb", "4c", 0.25, 0.25, 0], ["Sb", "8f", 0.085, 0.2366, 0.4991]], "relaxed_in": "r²SCAN", "starting_structure": "a calculated one from the Alexandria database"}, "values": {"mean_charges_e": {"Y": 1.83, "Pd": -0.52, "Sb": 0.34}, "charges_of_unlike_sites_e": {"Pd1": -0.45, "Pd2": -0.61, "Pd3": -0.45, "Pd4": -0.44, "Pd5": -0.62, "Sb1": 0.3, "Sb2": 0.36}, "mean_basin_volumes_Å3": {"Y": 15.2, "Pd": 18.7, "Sb": 18.8}}, "ground_state": {"method": "r²SCAN", "program": "our DFT code", "energy_above_hull_meV_per_atom": 15, "magnetic_order": "none"}, "run_times": {"this_property": ["Our DFT code, r²SCAN single point with Bader charges (28 atoms, 192 k-points): 1.9 min on 16 vCPUs (Intel Xeon)."]}}